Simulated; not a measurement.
{"formula": "MoRu4Ga3", "space_group": "I4/mmm", "property": "electric field gradients and quadrupole couplings", "method": {"name": "r²SCAN", "program": "dft", "known_error": "In our tests on 74 crystals, 83 quadrupole couplings of various elements lay typically 10% from the measured ones, and within 25% four times in five, though small ones can be far off."}, "notes": ["The gradients are for atoms at rest. Vzz is the tensor's principal value of largest size. A coupling is the size of eQVzz/h, for the isotope's tabulated quadrupole moment Q (Stone, IAEA, INDC(NDS)-0833, 2021). A site's number counts its element's sites in the structure's order."], "caution": "Some of these results are doubtful; see the notes after them.", "values": {"sites": {"Mo": {"Vzz_1e21_V_per_m2": -0.32, "asymmetry": 0.0, "isotope": "95Mo", "quadrupole_coupling_size_MHz": 0.169, "highest_NQR_line_MHz": 0.051}, "Ru": {"Vzz_1e21_V_per_m2": 2.43, "asymmetry": 0.73, "isotope": "101Ru", "quadrupole_coupling_size_MHz": 27.0, "highest_NQR_line_MHz": 7.48}, "Ga1": {"Vzz_1e21_V_per_m2": 2.04, "asymmetry": 0.0, "Vzz_axis": "along c", "isotope": "69Ga", "quadrupole_coupling_size_MHz": 8.43, "highest_NQR_line_MHz": 4.21}, "Ga2": {"Vzz_1e21_V_per_m2": -0.95, "asymmetry": 0.0, "Vzz_axis": "along c", "isotope": "69Ga", "quadrupole_coupling_size_MHz": 3.93, "highest_NQR_line_MHz": 1.96}}}, "structure": {"cell": {"a": 4.278, "c": 12.048}, "sites": [["Mo", "2a", 0, 0, 0], ["Ru", "8g", 0, 0.5, 0.1263], ["Ga", "2b", 0, 0, 0.5], ["Ga", "4e", 0, 0, 0.2507]], "relaxed_in": "r²SCAN", "starting_structure": "a calculated one from the Alexandria database"}, "ground_state": {"method": "r²SCAN", "program": "dft", "energy_above_hull_meV_per_atom": 0, "magnetic_order": "none"}, "notes_on_the_results": {"notes": ["By Löwdin's projections, Ga1's p orbital along the axis of Vzz holds 0.71 electrons, and the two across it 0.80 each on average; Ga2's p orbital along the axis of Vzz holds 0.78 electrons, and the two across it 0.73 each on average. These counts move charge from anions to cations, so they compare only between sites with like neighbours, and to about 0.03 electron. In our tests an imbalance of under 0.2 electron followed the gradient poorly.", "At Mo and Ru, a coarser mesh of k-points may change the gradient by up to a quarter, or by 0.04 × 10²¹ V/m² where it is small."]}, "run_times": {"this_property": ["r²SCAN single point with electric field gradients (8 atoms, 4,000 k-points): 19 s on 16 vCPUs (AMD EPYC).", "r²SCAN single point with electric field gradients (8 atoms, 1,728 k-points): 34 s on 4 vCPUs (AMD EPYC).", "r²SCAN single point (8 atoms, 800 k-points): 19 s on 4 vCPUs (AMD EPYC).", "Together these used 8.6 vCPU-minutes."]}}